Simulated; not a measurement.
{"material": "amorphous Ni₆₇W₁₇Zr₁₆", "family": "amorphous metals", "design": {"base": "Ni", "second": "Zr", "second_percent": 16, "third": "W", "third_percent": 17, "fourth": null, "fourth_percent": 0}, "nominal_atomic_percent": {"Ni": 67.0, "W": 17.0, "Zr": 16.0}, "method": "One cell of this glass, which learned potentials quenched from the melt and DFT then relaxed. One cell's values scatter about the glass's. So fast a quench leaves more disorder than a real glass has, and the composition may really crystallise or unmix. VASP then calculated the cells in r²SCAN at one k-point, without spin. A cell counts as relaxed if no force is over 0.15 eV/Å. A learned potential proposes how the ions follow a strain, and directions in which it slides are pinned. That can leave one cell's modulus a fifth too high. The moduli are Voigt's averages, an upper bound. Neighbours are counted within the mean of their solid-angle shells, and their means are over the atoms. The mean bond length is over all those pairs. The check against measurements used each kind of bond's median instead, and not this mean. The formation energy is from the elements' crystals and molecules, whose runs had their own cutoff and k-meshes, with no correction.", "check_against_measurements": {"summary": "Against measurements on amorphous metals, this method's mean error, and its root-mean-square error in a change, were: density 3% high and 9% (31 cases); Young's modulus 9% low and 17% (58 cases, and 2 with no value). Over amorphous materials of all sorts, they were 1% high and 2% for 50 bond lengths, and 1% high and 13% for 53 coordination numbers. No formation energy or thermal conductivity was compared. Magnetisations were compared almost only for alloys rich in Fe, Co and Ni. The spins start parallel, so a dilute alloy can keep a moment here and really be no ferromagnet, as Co₄₅Y₅₅ did, with 0.12 T.", "properties": {"density": {"bar": "missed, with an error in a change of 9%, against a bar of 5.5% and 80% for predicting no change", "least_change_taken_as_resolved": "10%"}, "Young's modulus": {"bar": "missed, with an error in a change of 17% (20% among films), against a bar of 11% and 81% for predicting no change", "least_change_taken_as_resolved": "22%"}}}, "atoms_in_the_cell": {"Ni": 67, "W": 17, "Zr": 16}, "density_g_per_cm3": 10.684, "youngs_modulus_gpa": null, "mean_coordination": 12.08, "mean_bond_length_angstrom": 2.678, "formation_energy_ev_per_atom": -0.084, "bulk_modulus_gpa": null, "shear_modulus_gpa": null, "failures": [], "structure_from_the_learned_potential": {"cubic_cell_side_angstrom": 10.993, "positions_angstrom": {"Ni": [[1.49, 4.814, 5.441], [7.745, 7.651, 10.935], [7.655, 2.495, 4.022], [4.677, 8.027, 6.959], [6.911, 7.501, 6.489], [8.274, 9.581, 1.249], [3.715, 8.197, 3.438], [10.842, 10.347, 9.344], [5.886, 1.426, 7.582], [7.701, 1.689, 9.63], [8.909, 3.846, 8.901], [6.603, 3.67, 8.265], [4.59, 1.752, 1.548], [2.179, 1.242, 1.62], [2.374, 7.765, 7.878], [0.698, 4.414, 9.97], [5.297, 5.7, 7.373], [8.149, 8.933, 4.575], [1.738, 2.739, 8.68], [10.145, 6.107, 8.185], [8.041, 6.578, 4.147], [8.96, 0.569, 5.041], [9.347, 0.032, 7.78], [8.838, 0.864, 0.709], [1.784, 10.07, 7.82], [4.263, 1.731, 5.765], [0.677, 3.64, 3.513], [10.99, 8.319, 8.15], [7.046, 4.12, 10.592], [9.866, 10.089, 3.257], [0.49, 5.361, 1.226], [5.967, 10.777, 9.22], [5.483, 6.606, 4.788], [1.781, 9.159, 10.153], [2.593, 2.094, 3.971], [2.294, 0.322, 5.781], [1.04, 0.193, 3.508], [5.796, 9.155, 0.14], [4.322, 6.048, 2.539], [0.506, 2.974, 1.163], [6.323, 0.81, 5.268], [9.557, 3.252, 5.019], [3.265, 6.528, 5.803], [1.209, 8.822, 3.626], [9.292, 7.574, 6.414], [2.717, 3.767, 2.194], [1.778, 0.611, 9.982], [5.306, 2.411, 3.623], [7.426, 5.663, 1.523], [6.474, 0.431, 0.504], [6.118, 3.273, 5.844], [5.633, 9.13, 4.806], [10.256, 7.768, 4.336], [10.122, 8.366, 10.55], [0.584, 1.068, 7.475], [4.784, 4.667, 9.692], [7.331, 5.856, 8.962], [5.566, 6.518, 0.142], [8.572, 8.014, 8.574], [2.459, 9.788, 1.839], [9.198, 3.282, 0.458], [4.353, 3.309, 7.677], [4.549, 10.469, 6.583], [2.244, 2.705, 6.41], [10.142, 5.537, 5.086], [1.123, 7.778, 1.098], [3.925, 6.956, 9.392]], "W": [[2.834, 2.851, 10.803], [3.648, 8.056, 0.728], [1.121, 6.82, 9.871], [8.245, 10.109, 9.889], [7.155, 2.586, 1.572], [5.275, 2.215, 9.994], [3.419, 1.046, 8.157], [6.153, 7.923, 8.995], [3.915, 10.949, 0.104], [5.115, 4.163, 1.253], [0.378, 1.785, 5.122], [0.792, 7.069, 6.142], [2.753, 8.931, 5.596], [2.952, 5.542, 0.292], [3.954, 9.469, 8.904], [9.885, 1.664, 2.794], [6.492, 4.667, 3.576]], "Zr": [[0.13, 10.444, 1.002], [6.277, 7.878, 2.498], [9.65, 7.627, 2.06], [1.745, 6.326, 3.257], [9.436, 4.57, 2.76], [10.467, 1.861, 9.757], [3.909, 4.276, 4.823], [10.88, 3.932, 7.221], [7.236, 10.96, 3.101], [7.227, 9.963, 6.859], [2.686, 5.104, 8.022], [8.288, 2.079, 6.947], [10.79, 9.882, 5.833], [7.866, 5.186, 6.398], [9.391, 5.72, 10.606], [3.961, 10.915, 3.607]]}}, "structure_relaxed_by_dft": {"cubic_cell_side_angstrom": 10.98, "positions_angstrom": {"Ni": [[1.452, 4.815, 5.463], [7.7, 7.662, 10.95], [7.672, 2.523, 4.005], [4.645, 7.928, 6.988], [6.886, 7.481, 6.57], [8.238, 9.587, 1.209], [3.703, 8.194, 3.378], [10.803, 10.353, 9.369], [5.908, 1.408, 7.556], [7.669, 1.698, 9.635], [8.895, 3.852, 8.879], [6.605, 3.626, 8.249], [4.579, 1.761, 1.584], [2.14, 1.247, 1.626], [2.258, 7.734, 7.975], [0.626, 4.429, 9.914], [5.243, 5.542, 7.165], [8.137, 8.928, 4.537], [1.75, 2.718, 8.653], [10.324, 6.079, 8.183], [7.997, 6.583, 4.162], [8.976, 0.579, 5.044], [9.387, 0.005, 7.741], [8.773, 0.862, 0.683], [1.762, 10.038, 7.779], [4.3, 1.684, 5.755], [0.768, 3.644, 3.522], [10.912, 8.373, 8.129], [7.07, 4.146, 10.568], [9.847, 10.097, 3.229], [0.4, 5.414, 1.169], [5.926, 10.809, 9.244], [5.455, 6.62, 4.797], [1.759, 9.163, 10.208], [2.643, 2.039, 3.955], [2.328, 0.299, 5.768], [1.108, 0.127, 3.52], [5.744, 9.168, 0.205], [4.358, 6.006, 2.565], [0.582, 3.071, 1.161], [6.347, 0.782, 5.247], [9.579, 3.253, 4.982], [3.22, 6.484, 5.81], [1.224, 8.78, 3.626], [9.3, 7.575, 6.393], [2.82, 3.742, 2.23], [1.765, 0.582, 9.921], [5.311, 2.445, 3.628], [7.368, 5.679, 1.574], [6.431, 0.433, 0.558], [6.146, 3.278, 5.832], [5.656, 9.131, 4.808], [10.241, 7.748, 4.304], [10.087, 8.364, 10.555], [0.57, 1.064, 7.444], [4.796, 4.646, 9.632], [7.045, 5.872, 8.92], [5.553, 6.526, 0.135], [8.575, 7.819, 8.58], [2.458, 9.792, 1.807], [9.217, 3.332, 0.494], [4.339, 3.278, 7.628], [4.563, 10.397, 6.646], [2.249, 2.664, 6.37], [10.133, 5.548, 5.118], [1.084, 7.811, 1.162], [3.984, 6.922, 9.336]], "W": [[2.803, 2.827, 10.782], [3.615, 8.01, 0.706], [1.099, 6.839, 9.933], [8.227, 10.068, 9.8], [7.129, 2.629, 1.547], [5.251, 2.196, 10.029], [3.459, 1.04, 8.175], [6.182, 8.11, 9.025], [3.89, 10.948, 0.09], [5.099, 4.171, 1.17], [0.382, 1.75, 5.064], [0.829, 7.105, 6.116], [2.806, 8.89, 5.582], [2.948, 5.523, 0.273], [3.895, 9.409, 8.91], [9.963, 1.735, 2.663], [6.478, 4.697, 3.648]], "Zr": [[0.119, 10.448, 1.028], [6.253, 7.909, 2.508], [9.579, 7.629, 2.031], [1.731, 6.286, 3.217], [9.417, 4.602, 2.802], [10.467, 1.889, 9.817], [3.865, 4.232, 4.858], [10.89, 3.857, 7.208], [7.309, 0.013, 3.085], [7.276, 9.961, 6.852], [2.648, 5.092, 8.033], [8.314, 2.087, 6.952], [10.792, 9.854, 5.778], [7.923, 5.184, 6.461], [9.283, 5.74, 10.523], [3.992, 10.875, 3.588]]}}, "notes_on_the_results": {"why_null": "Values of youngs_modulus_gpa, bulk_modulus_gpa and shear_modulus_gpa that aren't known to be sound are left out."}, "run_times": ["melt and quench on the learned potential PET-MAD-S 1.6, 6 runs (100 atoms): 4,211 to 6,060 s each on 4 vCPUs (AMD EPYC, Intel Xeon).", "r²SCAN relaxation in VASP, 6 runs (100 atoms): 539 to 3,169 s each on 16 vCPUs (AMD EPYC, Intel Xeon).", "r²SCAN elastic constants in VASP, 6 runs (100 atoms): 1,121 to 2,236 s each on 16 vCPUs (AMD EPYC, Intel Xeon)."]}